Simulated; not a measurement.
{"formula": "AgGaSiSe4", "space_group": "I-4", "property": "refractive index and optical absorption", "method": {"name": "r²SCAN+rVV10 by independent particles, moved to HSE06's gap, without excitons, local fields, phonons or spin–orbit coupling", "program": "dft", "known_error": "In our tests on 54 crystals with direct gaps over 1.2 eV, it missed the refractive index measured below the gap by 3% on average, while Abbe numbers were about a quarter too high, and absorption near the edge was often only half the measured."}, "notes": ["The onsets share the error of HSE06's gap. In our tests on 80 compounds of Cu or Ag, HSE06 missed the measured gap by 0.35 eV on average, and was usually too narrow.", "The remaining notes are on the crystal's structure and ground state.", "r²SCAN+rVV10 puts Cu's and Ag's filled d levels too high, so such a compound's gap is typically 0.6 to 1.1 eV too narrow, and can close."], "values": {"refractive_index_at_long_wavelengths": 2.62, "electronic_permittivity": 6.86, "refractive_index_at_589_nm": 2.82, "refractive_index_at_589_nm_by_polarisation": {"across c": 2.83, "along c": 2.8}, "birefringence_at_long_wavelengths": 0.039, "birefringence_at_589_nm": 0.033, "abbe_number": 9.5, "onset_of_direct_absorption_at_1_per_μm_eV": 2.92, "onset_above_band_gap_eV": 0.27, "onset_of_direct_absorption_at_10_per_μm_eV": 3.28, "direct_absorption_at_589_nm_per_μm": 0, "efficiency_of_an_ideal_solar_cell_0.5_μm_thick_by_direct_absorption_percent": 5.0}, "structure": {"cell": {"a": 5.749, "c": 10.253}, "sites": [["Ag", "2a", 0, 0, 0], ["Ga", "2c", 0, 0.5, 0.25], ["Si", "2b", 0, 0, 0.5], ["Se", "8g", 0.2146, 0.2336, 0.6346]], "relaxed_in": "r²SCAN+rVV10", "starting_structure": "a guess, made by putting other elements into a structure that a learned potential had relaxed, and scaling its cell"}, "ground_state": {"method": "r²SCAN+rVV10", "program": "dft", "energy_above_hull_meV_per_atom": 0, "magnetic_order": "none"}, "notes_on_the_results": {"notes": ["Every transition is moved up by 0.56 eV, which makes the least direct gap 2.87 eV, as in HSE06. The band gap in HSE06 is 2.65 eV, and without phonons nothing is absorbed between the two.", "The transition across r²SCAN+rVV10's least direct gap, at Γ, is allowed: its Kane energy 2|p|²/m is 2.81 eV, as a mean over polarisations (0.00 across c and 8.4 along c). Another strong transition lies only 0.04 eV higher, and isn't counted.", "The polarisations' onsets lie close together: their spread, from where one reaches 1 per μm to where all do, is 0.04 eV.", "Up to 10 eV, the mean ε₂, smoothed, has peaks of 10 at 4.9 eV and 11 at 5.5 eV.", "Sunlight (AM1.5G) offers 4.6 mA/cm² above the band gap of 2.65 eV, of which a film 500 nm thick on a mirror, with no reflection at its front, absorbs 2.3 by direct transitions. With only the radiative loss of a perfect absorber with that gap, a film's efficiency would be 5.0%."]}, "run_times": {"this_property": ["HSE06 single point with band energies (7 atoms, 4×4×4 k-mesh, bands at 3 k-points): 26 s on 16 vCPUs (AMD EPYC).", "r²SCAN+rVV10 single point with independent-particle optics, 2 runs (7 atoms, 5×5×5 k-mesh): 29 s (1 k-point for the optics, 13 empty bands) and 1.8 min (32 empty bands) on 4 vCPUs (AMD EPYC).", "Together these used 16 vCPU-minutes."]}}